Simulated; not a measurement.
{"series": "On ZnF₂(110) with one added ZnF₂ unit, one Zn atom takes 1 of an anionic ligand in exchange for the surface's halide", "what_changes": "the ligand", "about": "These values are gathered from the members' own records, and the series may have further members that aren't given here. A pair of members is compared in the methods that have both. The methods disagree on it if two put it in opposite orders, each by more than any stated margin, and it's otherwise too close to tell if one is within that margin. Signs are counted likewise. A percentage is null where the mean size is within the margin. Agreement between methods doesn't show that they're right.", "quantities": [{"quantity": "the energy to take up the last ligand from its acid, in eV", "methods_and_checks": ["A model of a step in thermal atomic layer etching. Materials and reagents are varied systematically, so this pair needn't be a known or workable etch. Each value is the energy of its equation's right side less the left, so a large positive one is a very unfavourable step. What isn't in square brackets is a gas. Each gas is the one written molecule, though some would condense or form dimers, as those of Al and Ga do strongly. Plane-wave PAW DFT, with no zero-point terms. Learned potentials proposed the structures, r²SCAN+rVV10 converged them, and any other method is a single point on those. RPBE has no dispersion term, so can put a state that dispersion binds, as it does a large adsorbed molecule, far too high. This sort missed our check against the temperatures at which chlorosilanes and TiCl₄ begin to etch fluoride powders, which tests only an order. Over 17 cases, the energy of an atom's whole removal from one flat face in r²SCAN+rVV10 put 28 of 38 like pairs (74%) in the measured order, where the mark was 75% and chance gives 50%. Those cases rest on seven slabs, and no other ligand or sort of surface was tested. With two or more ligands on the atom, one search alone can miss a far lower form. "], "members": [{"member": "Br", "note": "[surface] + HBr → [Zn with 1 Br] + HF.", "r²SCAN+rVV10": -0.56, "HSE06-D3(BJ)": -0.73, "rev-vdW-DF2": -0.59, "RPBE": -0.47, "ωB97M-V": -0.58}, {"member": "CH₃", "note": "[surface] + CH₄ → [Zn with 1 CH₃] + HF.", "r²SCAN+rVV10": 1.42, "HSE06-D3(BJ)": 1.1, "rev-vdW-DF2": 0.96, "RPBE": 0.55, "ωB97M-V": 1.31}, {"member": "Cl", "note": "[surface] + HCl → [Zn with 1 Cl] + HF.", "r²SCAN+rVV10": -0.41, "HSE06-D3(BJ)": -0.53, "rev-vdW-DF2": -0.43, "ωB97M-V": -0.42}, {"member": "HCOO", "note": "[surface] + HCOOH → [Zn with 1 HCOO] + HF.", "r²SCAN+rVV10": -0.61, "HSE06-D3(BJ)": -0.63, "rev-vdW-DF2": -0.58, "RPBE": -0.26, "ωB97M-V": -0.61}, {"member": "Me₂amd", "note": "[surface] + H(Me₂amd) → [Zn with 1 Me₂amd] + HF. Me₂amd is N,N'-dimethylacetamidinate.", "r²SCAN+rVV10": -0.57, "HSE06-D3(BJ)": -0.48, "rev-vdW-DF2": -0.51, "RPBE": 0.65, "ωB97M-V": -0.6}, {"member": "OCH₃", "note": "[surface] + CH₃OH → [Zn with 1 OCH₃] + HF.", "r²SCAN+rVV10": 0.09, "HSE06-D3(BJ)": 0.08, "rev-vdW-DF2": 0.03, "RPBE": 0.34, "ωB97M-V": 0.08}, {"member": "acac", "note": "[surface] + Hacac → [Zn with 1 acac] + HF. acac is acetylacetonate.", "r²SCAN+rVV10": -0.94, "HSE06-D3(BJ)": -0.96, "rev-vdW-DF2": -0.84, "ωB97M-V": -0.98}, {"member": "hfac", "note": "[surface] + Hhfac → [Zn with 1 hfac] + HF. hfac is hexafluoroacetylacetonate.", "r²SCAN+rVV10": -0.97, "HSE06-D3(BJ)": -0.83, "rev-vdW-DF2": -0.73, "RPBE": 0.0, "ωB97M-V": -0.93}]}, {"quantity": "the energy for the atom to leave with its ligands, in eV", "methods_and_checks": ["A model of a step in thermal atomic layer etching. Materials and reagents are varied systematically, so this pair needn't be a known or workable etch. Each value is the energy of its equation's right side less the left, so a large positive one is a very unfavourable step. What isn't in square brackets is a gas. Each gas is the one written molecule, though some would condense or form dimers, as those of Al and Ga do strongly. Plane-wave PAW DFT, with no zero-point terms. Learned potentials proposed the structures, r²SCAN+rVV10 converged them, and any other method is a single point on those. RPBE has no dispersion term, so can put a state that dispersion binds, as it does a large adsorbed molecule, far too high. This sort missed our check against the temperatures at which chlorosilanes and TiCl₄ begin to etch fluoride powders, which tests only an order. Over 17 cases, the energy of an atom's whole removal from one flat face in r²SCAN+rVV10 put 28 of 38 like pairs (74%) in the measured order, where the mark was 75% and chance gives 50%. Those cases rest on seven slabs, and no other ligand or sort of surface was tested. With two or more ligands on the atom, one search alone can miss a far lower form. "], "members": [{"member": "Br", "note": "[Zn with 1 Br] → [vacancy] + ZnFBr.", "r²SCAN+rVV10": 2.29, "HSE06-D3(BJ)": 1.96, "rev-vdW-DF2": 1.6, "RPBE": 0.4, "ωB97M-V": 2.12}, {"member": "CH₃", "note": "[Zn with 1 CH₃] → [vacancy] + ZnF(CH₃).", "r²SCAN+rVV10": 1.76, "HSE06-D3(BJ)": 1.6, "rev-vdW-DF2": 1.38, "RPBE": 0.74, "ωB97M-V": 1.68}, {"member": "Cl", "note": "[Zn with 1 Cl] → [vacancy] + ZnFCl.", "r²SCAN+rVV10": 2.3, "HSE06-D3(BJ)": 1.95, "rev-vdW-DF2": 1.6, "RPBE": 0.43, "ωB97M-V": 2.14}, {"member": "HCOO", "note": "[Zn with 1 HCOO] → [vacancy] + ZnF(HCOO).", "r²SCAN+rVV10": 2.99, "HSE06-D3(BJ)": 2.6, "rev-vdW-DF2": 2.27, "RPBE": 0.97, "ωB97M-V": 2.83}, {"member": "Me₂amd", "note": "[Zn with 1 Me₂amd] → [vacancy] + ZnF(Me₂amd).", "r²SCAN+rVV10": 2.98, "HSE06-D3(BJ)": 2.45, "rev-vdW-DF2": 2.22, "RPBE": 0.11, "ωB97M-V": 2.87}, {"member": "OCH₃", "note": "[Zn with 1 OCH₃] → [vacancy] + ZnF(OCH₃).", "r²SCAN+rVV10": 2.84, "HSE06-D3(BJ)": 2.44, "rev-vdW-DF2": 2.08, "RPBE": 0.77, "ωB97M-V": 2.71}, {"member": "acac", "note": "[Zn with 1 acac] → [vacancy] + ZnF(acac).", "r²SCAN+rVV10": 2.95, "HSE06-D3(BJ)": 2.56, "rev-vdW-DF2": 2.25, "RPBE": 0.78, "ωB97M-V": 2.8}, {"member": "hfac", "note": "[Zn with 1 hfac] → [vacancy] + ZnF(hfac).", "r²SCAN+rVV10": 3.01, "HSE06-D3(BJ)": 2.46, "rev-vdW-DF2": 2.16, "RPBE": 0.48, "ωB97M-V": 2.8}], "agreement": {"margin": 0.03, "all methods but RPBE": {"on_each_member's_sign": {"agree": 8, "disagree": 0}, "on_each_pair's_order": {"agree": 19, "disagree": 3, "too_close_to_tell": 6}}, "all methods": {"on_each_member's_sign": {"agree": 8, "disagree": 0}, "on_each_pair's_order": {"agree": 11, "disagree": 12, "too_close_to_tell": 5}}, "HSE06-D3(BJ) against r²SCAN+rVV10": {"on_each_member's_sign": {"agree": 8, "disagree": 0}, "on_each_pair's_order": {"agree": 20, "disagree": 1, "too_close_to_tell": 7}, "mean_difference": -0.387, "mean_absolute_difference_as_percent_of_the_mean_size": 14.7, "mean_absolute_difference_in_changes_between_members_as_percent_of_their_mean_size": 26.9}, "rev-vdW-DF2 against r²SCAN+rVV10": {"on_each_member's_sign": {"agree": 8, "disagree": 0}, "on_each_pair's_order": {"agree": 21, "disagree": 1, "too_close_to_tell": 6}, "mean_difference": -0.695, "mean_absolute_difference_as_percent_of_the_mean_size": 26.3, "mean_absolute_difference_in_changes_between_members_as_percent_of_their_mean_size": 26.7}, "ωB97M-V against r²SCAN+rVV10": {"on_each_member's_sign": {"agree": 8, "disagree": 0}, "on_each_pair's_order": {"agree": 21, "disagree": 0, "too_close_to_tell": 7}, "mean_difference": -0.146, "mean_absolute_difference_as_percent_of_the_mean_size": 5.5, "mean_absolute_difference_in_changes_between_members_as_percent_of_their_mean_size": 9.1}, "RPBE against r²SCAN+rVV10": {"on_each_member's_sign": {"agree": 8, "disagree": 0}, "on_each_pair's_order": {"agree": 12, "disagree": 9, "too_close_to_tell": 7}, "mean_difference": -2.06, "mean_absolute_difference_as_percent_of_the_mean_size": 77.8, "mean_absolute_difference_in_changes_between_members_as_percent_of_their_mean_size": 119.0}}}, {"quantity": "the energy of the whole removal from this site, in eV", "methods_and_checks": ["A model of a step in thermal atomic layer etching. Materials and reagents are varied systematically, so this pair needn't be a known or workable etch. Each value is the energy of its equation's right side less the left, so a large positive one is a very unfavourable step. What isn't in square brackets is a gas. Each gas is the one written molecule, though some would condense or form dimers, as those of Al and Ga do strongly. Plane-wave PAW DFT, with no zero-point terms. Learned potentials proposed the structures, r²SCAN+rVV10 converged them, and any other method is a single point on those. RPBE has no dispersion term, so can put a state that dispersion binds, as it does a large adsorbed molecule, far too high. This sort missed our check against the temperatures at which chlorosilanes and TiCl₄ begin to etch fluoride powders, which tests only an order. Over 17 cases, the energy of an atom's whole removal from one flat face in r²SCAN+rVV10 put 28 of 38 like pairs (74%) in the measured order, where the mark was 75% and chance gives 50%. Those cases rest on seven slabs, and no other ligand or sort of surface was tested. With two or more ligands on the atom, one search alone can miss a far lower form. "], "members": [{"member": "Br", "note": "[surface] + HBr → [vacancy] + ZnFBr + HF.", "r²SCAN+rVV10": 1.72, "HSE06-D3(BJ)": 1.23, "rev-vdW-DF2": 1.01, "RPBE": -0.07, "ωB97M-V": 1.54}, {"member": "CH₃", "note": "[surface] + CH₄ → [vacancy] + ZnF(CH₃) + HF.", "r²SCAN+rVV10": 3.18, "HSE06-D3(BJ)": 2.71, "rev-vdW-DF2": 2.34, "RPBE": 1.3, "ωB97M-V": 2.99}, {"member": "Cl", "note": "[surface] + HCl → [vacancy] + ZnFCl + HF.", "r²SCAN+rVV10": 1.89, "HSE06-D3(BJ)": 1.42, "rev-vdW-DF2": 1.17, "RPBE": 0.1, "ωB97M-V": 1.72}, {"member": "HCOO", "note": "[surface] + HCOOH → [vacancy] + ZnF(HCOO) + HF.", "r²SCAN+rVV10": 2.39, "HSE06-D3(BJ)": 1.98, "rev-vdW-DF2": 1.69, "RPBE": 0.71, "ωB97M-V": 2.22}, {"member": "Me₂amd", "note": "[surface] + H(Me₂amd) → [vacancy] + ZnF(Me₂amd) + HF.", "r²SCAN+rVV10": 2.42, "HSE06-D3(BJ)": 1.97, "rev-vdW-DF2": 1.71, "RPBE": 0.76, "ωB97M-V": 2.27}, {"member": "OCH₃", "note": "[surface] + CH₃OH → [vacancy] + ZnF(OCH₃) + HF.", "r²SCAN+rVV10": 2.92, "HSE06-D3(BJ)": 2.52, "rev-vdW-DF2": 2.11, "RPBE": 1.11, "ωB97M-V": 2.79}, {"member": "acac", "note": "[surface] + Hacac → [vacancy] + ZnF(acac) + HF.", "r²SCAN+rVV10": 2.02, "HSE06-D3(BJ)": 1.6, "rev-vdW-DF2": 1.4, "RPBE": 0.45, "ωB97M-V": 1.82}, {"member": "hfac", "note": "[surface] + Hhfac → [vacancy] + ZnF(hfac) + HF.", "r²SCAN+rVV10": 2.04, "HSE06-D3(BJ)": 1.63, "rev-vdW-DF2": 1.43, "RPBE": 0.48, "ωB97M-V": 1.87}], "agreement": {"margin": 0.03, "all methods but RPBE": {"on_each_member's_sign": {"agree": 8, "disagree": 0}, "on_each_pair's_order": {"agree": 26, "disagree": 0, "too_close_to_tell": 2}}, "all methods": {"on_each_member's_sign": {"agree": 7, "disagree": 1}, "on_each_pair's_order": {"agree": 26, "disagree": 0, "too_close_to_tell": 2}}, "HSE06-D3(BJ) against r²SCAN+rVV10": {"on_each_member's_sign": {"agree": 8, "disagree": 0}, "on_each_pair's_order": {"agree": 26, "disagree": 0, "too_close_to_tell": 2}, "mean_difference": -0.44, "mean_absolute_difference_as_percent_of_the_mean_size": 18.9, "mean_absolute_difference_in_changes_between_members_as_percent_of_their_mean_size": 6.7}, "rev-vdW-DF2 against r²SCAN+rVV10": {"on_each_member's_sign": {"agree": 8, "disagree": 0}, "on_each_pair's_order": {"agree": 26, "disagree": 0, "too_close_to_tell": 2}, "mean_difference": -0.715, "mean_absolute_difference_as_percent_of_the_mean_size": 30.8, "mean_absolute_difference_in_changes_between_members_as_percent_of_their_mean_size": 15.5}, "ωB97M-V against r²SCAN+rVV10": {"on_each_member's_sign": {"agree": 8, "disagree": 0}, "on_each_pair's_order": {"agree": 26, "disagree": 0, "too_close_to_tell": 2}, "mean_difference": -0.17, "mean_absolute_difference_as_percent_of_the_mean_size": 7.3, "mean_absolute_difference_in_changes_between_members_as_percent_of_their_mean_size": 4.3}, "RPBE against r²SCAN+rVV10": {"on_each_member's_sign": {"agree": 7, "disagree": 1}, "on_each_pair's_order": {"agree": 26, "disagree": 0, "too_close_to_tell": 2}, "mean_difference": -1.72, "mean_absolute_difference_as_percent_of_the_mean_size": 74.0, "mean_absolute_difference_in_changes_between_members_as_percent_of_their_mean_size": 23.3}}}, {"quantity": "the energy of the whole removal from the bulk crystal, in eV", "methods_and_checks": ["A model of a step in thermal atomic layer etching. Materials and reagents are varied systematically, so this pair needn't be a known or workable etch. Each value is the energy of its equation's right side less the left, so a large positive one is a very unfavourable step. What isn't in square brackets is a gas. Each gas is the one written molecule, though some would condense or form dimers, as those of Al and Ga do strongly. Plane-wave PAW DFT, with no zero-point terms. Learned potentials proposed the structures, r²SCAN+rVV10 converged them, and any other method is a single point on those. RPBE has no dispersion term, so can put a state that dispersion binds, as it does a large adsorbed molecule, far too high. This sort missed our check against the temperatures at which chlorosilanes and TiCl₄ begin to etch fluoride powders, which tests only an order. Over 17 cases, the energy of an atom's whole removal from one flat face in r²SCAN+rVV10 put 28 of 38 like pairs (74%) in the measured order, where the mark was 75% and chance gives 50%. Those cases rest on seven slabs, and no other ligand or sort of surface was tested. With two or more ligands on the atom, one search alone can miss a far lower form. "], "members": [{"member": "Br", "note": "[Zn's share of the crystal] + HBr → ZnFBr + HF.", "r²SCAN+rVV10": 2.01, "HSE06-D3(BJ)": 1.66, "rev-vdW-DF2": 1.39, "RPBE": 0.48, "ωB97M-V": 1.86}, {"member": "CH₃", "note": "[Zn's share of the crystal] + CH₄ → ZnF(CH₃) + HF.", "r²SCAN+rVV10": 3.47, "HSE06-D3(BJ)": 3.13, "rev-vdW-DF2": 2.72, "RPBE": 1.84, "ωB97M-V": 3.31}, {"member": "Cl", "note": "[Zn's share of the crystal] + HCl → ZnFCl + HF.", "r²SCAN+rVV10": 2.18, "HSE06-D3(BJ)": 1.85, "rev-vdW-DF2": 1.55, "RPBE": 0.65, "ωB97M-V": 2.04}, {"member": "HCOO", "note": "[Zn's share of the crystal] + HCOOH → ZnF(HCOO) + HF.", "r²SCAN+rVV10": 2.68, "HSE06-D3(BJ)": 2.4, "rev-vdW-DF2": 2.08, "RPBE": 1.25, "ωB97M-V": 2.54}, {"member": "Me₂amd", "note": "[Zn's share of the crystal] + H(Me₂amd) → ZnF(Me₂amd) + HF.", "r²SCAN+rVV10": 2.71, "HSE06-D3(BJ)": 2.39, "rev-vdW-DF2": 2.09, "RPBE": 1.31, "ωB97M-V": 2.59}, {"member": "OCH₃", "note": "[Zn's share of the crystal] + CH₃OH → ZnF(OCH₃) + HF.", "r²SCAN+rVV10": 3.21, "HSE06-D3(BJ)": 2.94, "rev-vdW-DF2": 2.5, "RPBE": 1.66, "ωB97M-V": 3.11}, {"member": "acac", "note": "[Zn's share of the crystal] + Hacac → ZnF(acac) + HF.", "r²SCAN+rVV10": 2.31, "HSE06-D3(BJ)": 2.02, "rev-vdW-DF2": 1.78, "RPBE": 1.0, "ωB97M-V": 2.14}, {"member": "hfac", "note": "[Zn's share of the crystal] + Hhfac → ZnF(hfac) + HF.", "r²SCAN+rVV10": 2.33, "HSE06-D3(BJ)": 2.05, "rev-vdW-DF2": 1.81, "RPBE": 1.03, "ωB97M-V": 2.19}], "agreement": {"margin": 0.03, "all methods but RPBE": {"on_each_member's_sign": {"agree": 8, "disagree": 0}, "on_each_pair's_order": {"agree": 26, "disagree": 0, "too_close_to_tell": 2}}, "all methods": {"on_each_member's_sign": {"agree": 8, "disagree": 0}, "on_each_pair's_order": {"agree": 26, "disagree": 0, "too_close_to_tell": 2}}, "HSE06-D3(BJ) against r²SCAN+rVV10": {"on_each_member's_sign": {"agree": 8, "disagree": 0}, "on_each_pair's_order": {"agree": 26, "disagree": 0, "too_close_to_tell": 2}, "mean_difference": -0.308, "mean_absolute_difference_as_percent_of_the_mean_size": 11.8, "mean_absolute_difference_in_changes_between_members_as_percent_of_their_mean_size": 6.1}, "rev-vdW-DF2 against r²SCAN+rVV10": {"on_each_member's_sign": {"agree": 8, "disagree": 0}, "on_each_pair's_order": {"agree": 26, "disagree": 0, "too_close_to_tell": 2}, "mean_difference": -0.623, "mean_absolute_difference_as_percent_of_the_mean_size": 23.8, "mean_absolute_difference_in_changes_between_members_as_percent_of_their_mean_size": 15.4}, "ωB97M-V against r²SCAN+rVV10": {"on_each_member's_sign": {"agree": 8, "disagree": 0}, "on_each_pair's_order": {"agree": 26, "disagree": 0, "too_close_to_tell": 2}, "mean_difference": -0.14, "mean_absolute_difference_as_percent_of_the_mean_size": 5.4, "mean_absolute_difference_in_changes_between_members_as_percent_of_their_mean_size": 4.3}, "RPBE against r²SCAN+rVV10": {"on_each_member's_sign": {"agree": 8, "disagree": 0}, "on_each_pair's_order": {"agree": 26, "disagree": 0, "too_close_to_tell": 2}, "mean_difference": -1.46, "mean_absolute_difference_as_percent_of_the_mean_size": 55.9, "mean_absolute_difference_in_changes_between_members_as_percent_of_their_mean_size": 23.6}}}]}